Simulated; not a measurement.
{"formula": "ZnIn2TeS3", "space_group": "P2/m", "property": "relaxed structure and formation energy", "method": {"name": "r²SCAN+rVV10", "program": "dft", "known_error": "On layered crystals in our tests, it missed measured formation enthalpies by 0.08 eV per atom and volumes by 1.9% on average. Its competing phases and elements may have used any of our builds. Put on one zero, their energies agreed within 0.13 meV per atom in nine of ten, but about one magnetic run in fifty ended in another state."}, "notes": ["The values with spin–orbit coupling rest on a further run, with no atom moved. All the others leave it out.", "The hull is built from a list of measured and predicted phases of these elements, in the same method. Most of those were relaxed by a learned potential and then loosely by DFT, which in a few left the potential's cell as it was.", "A label such as In1 counts that element's sites, in the structure's order.", "The formation energy is relative to hcp Zn, fcc In, trigonal Te and orthorhombic S₈.", "Our list of phases has no other structure of this formula, so none was compared.", "The gap in r²SCAN+rVV10 is typically 20 to 30% too narrow, by our tests.", "With spin–orbit coupling a gap in r²SCAN+rVV10 is usually too narrow, so it needn't be nearer the real one than the gap without."], "caution": "Some of these results are doubtful; see the notes after them.", "structure": {"cell": {"a": 6.845, "b": 4.012, "c": 13.492, "beta": 106.49}, "sites": [["Zn", "2m", 0.1824, 0, 0.7156], ["In", "1a", 0, 0, 0], ["In", "1e", 0.5, 0.5, 0], ["In", "2n", 0.3492, 0.5, 0.3003], ["Te", "2m", 0.2031, 0, 0.3965], ["S", "2m", 0.2736, 0, 0.898], ["S", "2n", 0.2227, 0.5, 0.1046], ["S", "2n", 0.2825, 0.5, 0.6571]], "relaxed_in": "r²SCAN+rVV10", "before_relaxation": {"source": "a calculated one, made by putting other elements into a structure from the Materials Project or the Crystallography Open Database and relaxing it with the learned potential PET-OMat", "space_group": "P2/m", "cell": {"a": 6.959, "b": 4.084, "c": 14.043, "beta": 101.69}, "sites": [["Zn", "2m", 0.2317, 0, 0.7294], ["In", "1a", 0, 0, 0], ["In", "1e", 0.5, 0.5, 0], ["In", "2n", 0.2996, 0.5, 0.2851], ["Te", "2m", 0.1353, 0, 0.3749], ["S", "2m", 0.2908, 0, 0.9035], ["S", "2n", 0.2049, 0.5, 0.0984], ["S", "2n", 0.3418, 0.5, 0.6734]]}}, "values": {"formation_energy_eV_per_atom": -0.707, "energy_above_hull_meV_per_atom": 44, "cohesive_energy_eV_per_atom": 3.38, "band_gap_eV": 1.27, "gap_is_direct": true, "least_direct_gap_eV": 1.27, "density_g_per_cm3": 4.85, "volume_Å3_per_atom": 25.38, "magnetic_order": "none", "formation_energy_with_spin_orbit_eV_per_atom": -0.705, "band_gap_with_spin_orbit_eV": 1.17, "least_direct_gap_with_spin_orbit_eV": 1.17, "dimensions_of_bonding": 2, "is_polar": false, "nearest_neighbours_Å": {"Zn–S": 2.33, "In–S": 2.42, "Zn–Te": 2.64}, "neighbours": {"Zn": "3 S (2 at 2.33 and 1 at 2.36 Å) and 1 Te at 2.64 Å [ZnS₃Te tetrahedron, angles 98 to 121°]", "In1 and In2": "6 S at 2.62 to 2.67 Å [InS₆ octahedron, angles 82 to 98°]", "In3": "2 S at 2.42 and 2.53 Å and 2 Te at 2.73 Å [InS₂Te₂ tetrahedron, angles 95 to 116°]", "Te": "1 Zn at 2.64 Å and 2 In at 2.73 Å", "S1": "1 Zn at 2.36 Å and 3 In (1 at 2.62 and 2 at 2.67 Å)", "S2": "4 In (1 at 2.53 and 3 at 2.67 Å)", "S3": "2 Zn at 2.33 Å and 1 In at 2.42 Å"}, "shortest_distances_of_other_pairs_Å": {"Zn–In": 3.84, "In–In": 3.97}, "lowest_mixture_of_other_formulas": [{"formula": "ZnIn2S4", "space_group": "Fd-3m", "share_of_atoms": 0.667, "formation_energy_eV_per_atom": -0.838, "structure_is_from": "the Materials Project"}, {"formula": "In2Te3", "space_group": "Cc", "share_of_atoms": 0.238, "formation_energy_eV_per_atom": -0.42, "structure_is_from": "our own calculations"}, {"formula": "ZnS", "space_group": "F-43m", "share_of_atoms": 0.095, "formation_energy_eV_per_atom": -0.973, "structure_is_from": "the Materials Project"}], "energy_above_that_mixture_meV_per_atom": 44}, "notes_on_the_results": {"notes": ["DFT reaches this structure both by itself and after a learned potential has taken the relaxation's first steps. No distortion of lower symmetry was looked for, except any that an order of spins or orbitals brings, so the crystal may be unstable against one.", "The crystal's relaxation moved far from the starting structure.", "Through its 1 Te and 3 S, Zn shares corners with 2 Zn (Zn–S–Zn 119°) and 7 In. Through its 6 S, In1 shares edges with 6 In, and corners with 2 Zn and 4 In (In–S–In 122°). Through its 6 S, In2 shares edges with 6 In, and corners with 4 Zn and 2 In (In–S–In 118°). Through its 2 Te and 2 S, In3 shares corners with 4 Zn and 5 In (In–Te/S–In 95 to 122°).", "The strongest bonds, judged by their lengths, form layers, and the shortest contact between those is Te–S at 3.95 Å.", "No moments survive from a start with parallel spins.", "The band gap is direct, at Γ. The valence bands are as high at the zone-boundary point k = (0, 0, 0.5), to within 0.01 eV. Here k is in the reciprocal axes of the conventional cell."]}, "run_times": {"relaxation_and_ground_state": ["The learned potential PET-MAD, first guess at the structure, which DFT may not use (14 atoms): 17 s on 4 vCPUs (AMD EPYC).", "r²SCAN+rVV10 single point, 3 runs (14 atoms): from 13 s (18 k-points) to 27 s (30 k-points, spin-polarised) on 4 vCPUs, summing to 60 s.", "r²SCAN+rVV10 relaxation, 3 runs (14 atoms): from 16 s (18 k-points, 7 steps) to 42 s (120 k-points, 2 steps) on 4 vCPUs, summing to 97 s.", "r²SCAN+rVV10 relaxation (14 atoms, 18 k-points, 2 steps): 5 s on 16 vCPUs (AMD EPYC).", "r²SCAN+rVV10 single point with band energies, 2 runs (14 atoms, 36 k-points): 15 s (bands at 10 k-points) and 36 s (bands at 68 k-points) on 4 vCPUs (Intel Xeon).", "r²SCAN+rVV10+SOC single point with band energies (14 atoms, 18 k-points, bands at 10 k-points): 15 s on 16 vCPUs (AMD EPYC).", "r²SCAN+rVV10+SOC single point with band energies (14 atoms, 18 k-points, with a search for the band edges over many further k-points): 4 s on one H100 GPU.", "Together these used 20 vCPU-minutes and 4 s of an H100."]}}